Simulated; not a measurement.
{"formula": "Ba5TeSe4", "space_group": "Immm", "property": "refractive index and optical absorption", "method": {"name": "r²SCAN+rVV10 by independent particles, moved to HSE06's gap, without excitons, local fields, phonons or spin–orbit coupling", "program": "dft", "known_error": "In our tests on 54 crystals with direct gaps over 1.2 eV, it missed the refractive index measured below the gap by 3% on average, while Abbe numbers were about a quarter too high, and absorption near the edge was often only half the measured."}, "notes": ["If p, d or f levels of Te form a band edge, spin–orbit coupling mixes them, which can brighten a weak or forbidden transition, though not one that parity forbids, and can shrink the spread between polarisations.", "The onsets share the error of HSE06's gap. In our tests on 150 semiconductors to which it gave 1 to 4 eV, HSE06 missed the measured gap by 0.3 eV on average, and was up to about 1 eV too narrow in ionic ones.", "Coordinates of k are in the reciprocal axes of the conventional cell.", "The remaining notes are on the crystal's structure and ground state.", "The gap in r²SCAN+rVV10 is typically 20 to 30% too narrow, by our tests.", "With spin–orbit coupling a gap in r²SCAN+rVV10 is usually too narrow, so it needn't be nearer the real one than the gap without."], "caution": "Some of these results are doubtful; see the notes after them.", "structure": {"cell": {"a": 4.723, "b": 6.708, "c": 23.667}, "sites": [["Ba", "2a", 0, 0, 0], ["Ba", "4i", 0, 0, 0.1987], ["Ba", "4i", 0, 0, 0.3934], ["Te", "2d", 0.5, 0, 0.5], ["Se", "4j", 0.5, 0, 0.1009], ["Se", "4j", 0.5, 0, 0.2971]], "relaxed_in": "r²SCAN+rVV10", "starting_structure": "a calculated one from the Alexandria database"}, "values": {"refractive_index_at_long_wavelengths": 2.23, "electronic_permittivity": 4.95, "refractive_index_at_589_nm": 2.38, "refractive_index_at_589_nm_by_polarisation": {"along a": 2.38, "along b": 2.37, "along c": 2.38}, "birefringence_at_long_wavelengths": 0.003, "birefringence_at_589_nm": 0.006, "abbe_number": null, "onset_of_direct_absorption_at_1_per_μm_eV": 2.76, "onset_above_band_gap_eV": 0.2, "onset_of_direct_absorption_at_10_per_μm_eV": 3.16, "direct_absorption_at_589_nm_per_μm": 0, "efficiency_of_an_ideal_solar_cell_0.5_μm_thick_by_direct_absorption_percent": 7.1}, "ground_state": {"method": "r²SCAN+rVV10", "program": "dft", "energy_above_hull_meV_per_atom": 14, "magnetic_order": "none"}, "notes_on_the_results": {"notes": ["Every transition is moved up by 0.46 eV, which makes the least direct gap 2.64 eV, as in HSE06. The band gap in HSE06 is 2.56 eV, and without phonons nothing is absorbed between the two.", "The transition across r²SCAN+rVV10's least direct gap, at the zone-boundary point k = (0, 0, 1), is forbidden or nearly so: its Kane energy 2|p|²/m is under 0.01 eV. The first transition at that point whose mean Kane energy is 1 eV or more lies 0.29 eV higher.", "Some polarisation reaches 1 per μm at 2.74 eV, and at 2.90 eV all of them do, a spread of 0.16 eV. By axis, it is first reached at 2.74 eV along a, 2.90 eV along b and 2.76 eV along c.", "Up to 10 eV, the mean ε₂, smoothed by 0.1 eV, has a peak of 7.7 at 6.4 eV.", "The mean index rises by 0.1576 from 656 to 486 nm, for an Abbe number of 8.7, which doesn't count, since the crystal absorbs at or near those wavelengths.", "Sunlight (AM1.5G) offers 5.5 mA/cm² above the band gap of 2.56 eV, of which a film 500 nm thick on a mirror, with no reflection at its front, absorbs 3.4 by direct transitions. With only the radiative loss of a perfect absorber with that gap, a film's efficiency would be 7.1%.", "Spin–orbit coupling, which is left out, narrows the least direct gap by 0.17 eV, and may move the onsets by as much."]}, "run_times": {"this_property": ["HSE06 single point with band energies (10 atoms, 25 k-points, bands at 6 k-points): 34 s on 16 vCPUs (AMD EPYC).", "r²SCAN+rVV10 single point with independent-particle optics, 2 runs (10 atoms, 48 k-points): 38 s (1 k-point for the optics, 47 empty bands) and 14 min (89 empty bands, k·p interpolation between the k-points) on 4 vCPUs (AMD EPYC).", "Together these used 69 vCPU-minutes."]}}